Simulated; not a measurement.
{"series": "Capture at the levels of N_O in bixbyite Sc₂O₃", "what_changes": "the charge", "about": "These values are gathered from the members' own records, and the series may have further members that aren't given here. A pair of members is compared in the methods that have both. The methods disagree on it if two put it in opposite orders, each by more than any stated margin, and it's otherwise too close to tell if one is within that margin. Signs are counted likewise. A percentage is null where the mean size is within the margin. Agreement between methods doesn't show that they're right.", "quantities": [{"quantity": "the level above the valence band, in eV", "methods_and_checks": ["DFT, in supercells of 120 to 224 sites, with the screened hybrid HSE06, r²SCAN with 1/ε∞ of exact exchange (DD-r²SCAN), the middle-range hybrid HISS and plain r²SCAN. Each has its own band edges and its own curves, along the line between the two charges' minima. A small v is a vacancy. HSE06's levels passed their lab check, missing 55 measured ones, mostly in Si, Ge and GaN, by 0.13 eV on average (10% of the gap), while HISS's and r²SCAN's failed it. HSE06's differences within a host missed by 0.14 eV, nearly their own mean size, its only three in oxides were about 0.4 eV too shallow, and no gate oxide or silicon nitride was checked."], "members": [{"member": "(+3/+2)", "note": "+3 is never the stable charge.", "DD-r²SCAN": 1.67, "HISS": 1.64, "r²SCAN": 0.44}, {"member": "(+2/+1)", "HSE06": 1.87, "DD-r²SCAN": 2.42, "HISS": 2.46, "r²SCAN": 1.08}, {"member": "(+1/0)", "note": "Its own record has further notes.", "DD-r²SCAN": 2.12, "HISS": 2.29, "r²SCAN": 0.96}, {"member": "(0/-1)", "HSE06": 2.19, "DD-r²SCAN": 2.84, "HISS": 2.93, "r²SCAN": 1.46}]}, {"quantity": "the mean of the two charges' relaxation energies, in eV", "methods_and_checks": ["DFT, in supercells of 120 to 224 sites, with the screened hybrid HSE06, r²SCAN with 1/ε∞ of exact exchange (DD-r²SCAN), the middle-range hybrid HISS and plain r²SCAN. Each has its own band edges and its own curves, along the line between the two charges' minima. A small v is a vacancy. These missed their lab check: 20 in HSE06, mostly in GaN, were too large by 0.17 eV on average (53% of their mean), as an offset and not a factor, though changes within a host were good to 28%."], "members": [{"member": "(+3/+2)", "note": "+3 is never the stable charge. r²SCAN's rests on an extended curve.", "HSE06": 1.34, "DD-r²SCAN": 1.41, "HISS": 1.49, "r²SCAN": 1.14}, {"member": "(+2/+1)", "HSE06": 1.34, "DD-r²SCAN": 1.38, "HISS": 1.42, "r²SCAN": 1.21}, {"member": "(+1/0)", "note": "Its own record has further notes.", "HSE06": 3.03, "DD-r²SCAN": 3.24, "HISS": 3.44, "r²SCAN": 2.58}, {"member": "(0/-1)", "DD-r²SCAN": 1.21, "HISS": 1.26, "r²SCAN": 1.03}]}, {"quantity": "the classical barrier to capturing an electron, in eV, where the level is in the gap and the curves give one under 2.5", "methods_and_checks": ["DFT, in supercells of 120 to 224 sites, with the screened hybrid HSE06, r²SCAN with 1/ε∞ of exact exchange (DD-r²SCAN), the middle-range hybrid HISS and plain r²SCAN. Each has its own band edges and its own curves, along the line between the two charges' minima. A small v is a vacancy. These missed their lab check: half of 16 in HSE06 were 0.12 to 2.3 eV where the measured activation energy is under 0.09, so a high one doesn't show that the real capture is slow."], "members": [{"member": "(+3/+2)", "note": "+3 is never the stable charge."}, {"member": "(+2/+1)"}, {"member": "(+1/0)", "note": "Its own record has further notes. HSE06's, DD-r²SCAN's, HISS's and r²SCAN's rest on an extended curve.", "HSE06": 0.0, "DD-r²SCAN": 0.01, "HISS": 0.01, "r²SCAN": 0.01}, {"member": "(0/-1)"}]}, {"quantity": "the classical barrier to capturing a hole, in eV, where the level is in the gap and the curves give one under 2.5", "methods_and_checks": ["DFT, in supercells of 120 to 224 sites, with the screened hybrid HSE06, r²SCAN with 1/ε∞ of exact exchange (DD-r²SCAN), the middle-range hybrid HISS and plain r²SCAN. Each has its own band edges and its own curves, along the line between the two charges' minima. A small v is a vacancy. These missed their lab check: half of 16 in HSE06 were 0.12 to 2.3 eV where the measured activation energy is under 0.09, so a high one doesn't show that the real capture is slow."], "members": [{"member": "(+3/+2)", "note": "+3 is never the stable charge. DD-r²SCAN's rests on an extended curve.", "HSE06": 0.01, "DD-r²SCAN": 0.01, "HISS": 0.0}, {"member": "(+2/+1)", "HSE06": 0.05, "r²SCAN": 0.0}, {"member": "(+1/0)", "note": "Its own record has further notes.", "HSE06": 0.08, "DD-r²SCAN": 0.02, "HISS": 0.03}, {"member": "(0/-1)", "note": "HSE06's and r²SCAN's rest on an extended curve.", "r²SCAN": 0.07}]}]}